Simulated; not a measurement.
{"subject": "Segregation of Ti in place of Mo to the coincidence interface of tetragonal MoSi2(110) with Si-terminated 3C-SiC(111)", "series": ["Guests in place of Mo at the coincidence interface of tetragonal MoSi2(110) with Si-terminated 3C-SiC(111), in which the guest changes", "Ti in place of Mo at the interfaces of MoSi2 (C11b), in which the other material or the faces that meet changes"], "method": "Plane-wave PAW r²SCAN, at a cutoff of 450 eV, with no spin–orbit coupling, zero-point energy or entropy. The periodic cell has 144 sites and one guest for every 0.71 nm² of the interface, 9.0 Å from its images. Its size is fixed, and its second interface, whose atoms are held, is 13.5 Å away across the MoSi2. The learned potential PET-MAD proposed forms at the interface from 41 starts. r²SCAN relaxed 7 of those forms, mostly the likeliest to be lowest. The perfect crystal, in a cell of 81 sites, was searched likewise. Throughout, the perfect crystal included, the guest replaces one Mo atom. It may prefer another sort of site, which isn't compared here. A guest beside a vacancy wasn't tried, and a large one may lie lower there. Nor was it tried on the sites of the SiC or inside that, where it may lie lower. Relaxations ran to 0.015 eV/Å, looser than the program's default, on 6 k-points with a Gaussian smearing of 0.25 eV. Each energy is a single point on 35 k-points, at a smearing of 0.15 eV, with a search for lower electronic states, extrapolated to no smearing. In those the program solves a few k-points and interpolates to the rest, which isn't its default, and the search's trials take a coarser mesh. The other cells' meshes are about as dense. The other methods are such single points on r²SCAN's lowest structures, scaled to their own volume of MoSi2: PBEsol (390 eV, lengths × 0.9978) and RPBE (390 eV, lengths × 1.0101). Neighbours are an element's atoms up to 1.25 times as far as its nearest. A segregation energy is a form's energy less that of the guest's lowest form in the perfect crystal, so a negative one means that the interface binds it. The perfect crystal's lowest form was also relaxed in r²SCAN in a cell of 432 sites. That changes its lowest energy by -0.06 eV in r²SCAN, -0.03 eV in PBEsol and -0.03 eV in RPBE, and the segregation energies count from there. Whether the guest would dissolve or precipitate isn't tested.", "known_errors": "In our tests on 6 cases at interfaces, twice the area moved the lowest segregation energy by 0.04 eV on average (8% of the mean size, and at most 0.11 eV), and the change in the work of separation by 0.07 eV on average (8% of the mean size, and at most 0.18 eV). Harder searches on other potentials found a form over 0.05 eV lower, in the bulk or at the interface, in none of 20 random cases, and on the faces in 4 of 20. None of those tests had a compound wire or SiO2. In MoSi2 and WSi2 a defect's energy can converge slowly with the cell's size. So a weak binding's sign may differ at a lower coverage. ", "lab_check": "Too few measurements could be compared to pass or fail our segregation energies at interfaces. Against the only one, a loosely measured enthalpy at Al's interface with Al₂O₃, r²SCAN bound the guest too weakly, by 57% of the measured size.", "clean_interface": {"method": "r²SCAN", "surface_cells_of_wire_and_partner": [4, 9], "angle_between_their_shortest_lattice_vectors_deg": 0.1, "wire_strain_percent": 0, "partner_principal_strains_percent": [-2.0, -2.3], "wire_thickness_A": 13.5, "partner_thickness_A": 10.5, "wire_atoms_in_a_full_layer": 12, "wire_atoms_added_at_the_interface": 0, "wires_outer_layers": [{"atoms": 12, "spacing_from_the_partners_first_layer_A": 2.42}], "pairs_across_the_interface": {"Mo-C": {"shortest_A": 3.04}, "Mo-Si": {"shortest_A": 2.52, "within_3.18_A": {"pairs_per_nm2": 9.9, "mean_A": 2.78}}, "Si-C": {"shortest_A": 3.09}, "Si-Si": {"shortest_A": 2.34, "within_2.66_A": {"pairs_per_nm2": 2.8, "mean_A": 2.4}}}, "work_of_separation_J_m2": 3.28, "work_of_parting_one_layer_within_the_wire_J_m2": 4.05, "found_by": "learned potentials' searches over translations and the number of the wire's formula units, with the lowest forms relaxed in r²SCAN. The orientation and termination were chosen, and the interface was kept sharp."}, "in_the_perfect_crystal": [{"form": "in place of Mo", "r²SCAN": {"site_without_the_guest": {"neighbours": "10 Si at a mean 2.60 Å and 4 Mo at a mean 3.20 Å", "Voronoi_volume_A3": 13.3}, "guest_to_neighbours_A": {"Si": [2.59, 2.59, 2.6, 2.6, 2.6, 2.6, 2.6, 2.6, 2.6, 2.6], "Mo": [3.22, 3.22, 3.22, 3.22]}, "guest_Voronoi_volume_A3": 13.2, "largest_move_of_the_host_A": 0.03, "guest_Bader_charge_e": 1.18, "guest_Hirshfeld_moment_muB": 0.0}, "PBEsol": {"guest_Hirshfeld_moment_muB": 0.0}, "RPBE": {"guest_Hirshfeld_moment_muB": 0.0}}], "at_the_interface": [{"form": "in place of Mo, 1.1 Å from the plane (the roomiest site)", "such_places_per_nm2": 1.41, "r²SCAN": {"site_without_the_guest": {"neighbours": "11 Si at a mean 2.73 Å, 1 C at a mean 3.04 Å and 2 Mo at a mean 3.26 Å", "Voronoi_volume_A3": 14.5}, "guest_to_neighbours_A": {"Si": [2.63, 2.64, 2.65, 2.67, 2.7, 2.73, 2.75, 2.76, 2.81, 2.82, 2.98], "C": [2.64], "Mo": [3.32, 3.42]}, "guest_Voronoi_volume_A3": 14.6, "largest_move_of_the_host_A": 0.2, "guest_Bader_charge_e": 1.27, "guest_Hirshfeld_moment_muB": 0.0, "segregation_energy_eV": -0.91}, "PBEsol": {"guest_Hirshfeld_moment_muB": 0.0}, "RPBE": {"guest_Hirshfeld_moment_muB": 0.0}}, {"form": "in place of Mo, 1.2 Å from the plane", "such_places_per_nm2": 1.41, "r²SCAN": {"site_without_the_guest": {"neighbours": "10 Si at a mean 2.64 Å, 2 Mo at a mean 3.16 Å and 4 C at a mean 3.79 Å", "Voronoi_volume_A3": 13.9}, "guest_off_that_site_A": 0.51, "guest_to_neighbours_A": {"Si": [2.6, 2.61, 2.65, 2.69, 2.69, 2.7, 2.74, 2.75, 2.78, 2.81, 3.15], "C": [2.72], "Mo": [3.25, 3.45]}, "guest_Voronoi_volume_A3": 14.6, "largest_move_of_the_host_A": 0.46, "guest_Bader_charge_e": 1.25, "guest_Hirshfeld_moment_muB": 0.0, "segregation_energy_eV": -0.33}}, {"form": "in place of Mo, 1.3 Å from the plane", "such_places_per_nm2": 1.41, "r²SCAN": {"site_without_the_guest": {"neighbours": "10 Si at a mean 2.64 Å, 2 Mo at a mean 3.17 Å and 3 C at a mean 3.68 Å", "Voronoi_volume_A3": 13.8}, "guest_to_neighbours_A": {"Si": [2.57, 2.62, 2.62, 2.63, 2.66, 2.67, 2.69, 2.7, 2.72, 2.82], "C": [2.89], "Mo": [3.24, 3.31]}, "guest_Voronoi_volume_A3": 14.3, "largest_move_of_the_host_A": 0.22, "guest_Bader_charge_e": 1.23, "guest_Hirshfeld_moment_muB": 0.37, "segregation_energy_eV": -0.14}}, {"form": "in place of Mo, 3.4 Å from the plane", "such_places_per_nm2": 1.41, "r²SCAN": {"site_without_the_guest": {"neighbours": "10 Si at a mean 2.62 Å and 4 Mo at a mean 3.23 Å", "Voronoi_volume_A3": 13.6}, "guest_to_neighbours_A": {"Si": [2.59, 2.6, 2.6, 2.61, 2.62, 2.62, 2.65, 2.68, 2.69, 2.7], "Mo": [3.09, 3.23, 3.24, 3.28]}, "guest_Voronoi_volume_A3": 13.7, "largest_move_of_the_host_A": 0.09, "guest_Bader_charge_e": 1.25, "guest_Hirshfeld_moment_muB": 0.0, "segregation_energy_eV": -0.11}}, {"form": "in place of Mo, 3.5 Å from the plane", "such_places_per_nm2": 1.41, "r²SCAN": {"site_without_the_guest": {"neighbours": "10 Si at a mean 2.61 Å and 4 Mo at a mean 3.20 Å", "Voronoi_volume_A3": 13.3}, "guest_to_neighbours_A": {"Si": [2.58, 2.59, 2.59, 2.59, 2.6, 2.61, 2.62, 2.64, 2.67, 2.68], "Mo": [3.12, 3.21, 3.24, 3.24]}, "guest_Voronoi_volume_A3": 13.4, "largest_move_of_the_host_A": 0.06, "guest_Bader_charge_e": 1.23, "guest_Hirshfeld_moment_muB": 0.0, "segregation_energy_eV": 0.03}}, {"form": "in place of Mo, 3.5 Å from the plane", "such_places_per_nm2": 1.41, "r²SCAN": {"site_without_the_guest": {"neighbours": "10 Si at a mean 2.61 Å and 4 Mo at a mean 3.15 Å", "Voronoi_volume_A3": 13.2}, "guest_to_neighbours_A": {"Si": [2.59, 2.6, 2.61, 2.62, 2.62, 2.62, 2.63, 2.63, 2.64, 2.66], "Mo": [3.01, 3.15, 3.16, 3.22]}, "guest_Voronoi_volume_A3": 13.4, "largest_move_of_the_host_A": 0.05, "guest_Bader_charge_e": 1.25, "guest_Hirshfeld_moment_muB": 0.0, "segregation_energy_eV": 0.09}}, {"form": "in place of Mo, 3.5 Å from the plane (the tightest site)", "such_places_per_nm2": 1.41, "r²SCAN": {"site_without_the_guest": {"neighbours": "10 Si at a mean 2.60 Å and 4 Mo at a mean 3.16 Å", "Voronoi_volume_A3": 13.1}, "guest_to_neighbours_A": {"Si": [2.56, 2.58, 2.59, 2.59, 2.6, 2.6, 2.62, 2.63, 2.63, 2.63], "Mo": [3.08, 3.15, 3.17, 3.19]}, "guest_Voronoi_volume_A3": 13.2, "largest_move_of_the_host_A": 0.03, "guest_Bader_charge_e": 1.23, "guest_Hirshfeld_moment_muB": 0.0, "segregation_energy_eV": 0.18}}], "lowest_form": {"segregation_energy_eV": {"r²SCAN": -0.91, "PBEsol": -0.84, "RPBE": -0.82}, "agreement": "The methods agree on the sign. In r²SCAN, PBEsol and RPBE the interface binds the guest. They span 0.09 eV, or 10% of the largest."}, "cohesion": {"method": "The cell is parted between its two materials by 13 Å of vacuum, with a dipole correction, and relaxed. The change in the work of separation is the guest's energy on the faces less that in its lowest form at the interface (Rice and Wang's measure), so a positive one strengthens it and a negative one embrittles it. This is ideal brittle parting, with no plasticity, and it matters only as far as the guest gathers there. r²SCAN relaxed 3 of the potential's forms on the faces. The two materials stay joined at the cell's second interface.", "lab_check": "This sort missed its lab check, of the sign of a guest's effect on adhesion. With the guest in the lowest form that counted on either face, r²SCAN (in some cases r²SCAN+rVV10) had the right sign in 12 of 13 cases where it lowers a measured adhesion, and in 6 of 11 where it raises one (3 of 11 before we found values on oxides' faces unsound, and stopped counting them). With the guest kept on the wire's face those were 9 of 13 and 9 of 11. Most of the measurements are loose, and a bare face can be far more reactive than a real one.", "doubts": ["Some of these results are doubtful; see the notes after them."], "with_the_guest_on_the_face_of_the_wire": {"form": "in place of Mo, in the outermost plane of the face of MoSi2", "r²SCAN": {"site_without_the_guest": {"neighbours": "8 Si at a mean 2.59 Å and 2 Mo at a mean 3.15 Å"}, "guest_to_neighbours_A": {"Si": [2.64, 2.64, 2.66, 2.66, 2.66, 2.66, 2.68, 2.68], "Mo": [3.28, 3.28]}, "largest_move_of_the_host_A": 0.08, "guest_Bader_charge_e": 1.23, "guest_Hirshfeld_moment_muB": 0.0, "change_in_work_function_eV": -0.15, "segregation_energy_eV": -0.89}, "PBEsol": {"guest_Hirshfeld_moment_muB": 0.0}, "RPBE": {"guest_Hirshfeld_moment_muB": 0.0}, "change_in_work_of_separation_eV_per_guest": {"r²SCAN": 0.03, "PBEsol": 0.04, "RPBE": 0.04}, "at_this_coverage": {"r²SCAN": {"J_m2": 0.01, "percent_of_the_clean_work": 0.2}}, "agreement": "In r²SCAN, PBEsol and RPBE the value is within 0.05 eV of zero."}, "with_the_guest_on_the_face_of_the_other_material": {"form": "1.8 Å beyond the outermost plane of the face of SiC, with one Mo site left empty on the other face", "r²SCAN": {"site_without_the_guest": {"neighbours": "8 Si at a mean 2.59 Å and 2 Mo at a mean 3.15 Å"}, "guest_to_neighbours_A": {"C": [2.42], "Si": [2.45, 2.48, 2.48]}, "largest_move_of_the_host_A": 0.15, "guest_Bader_charge_e": 1.0, "guest_Hirshfeld_moment_muB": 0.84, "change_in_work_function_eV": -1.49, "segregation_energy_eV": 1.01}, "PBEsol": {"guest_Hirshfeld_moment_muB": 0.41}, "RPBE": {"guest_Hirshfeld_moment_muB": 0.6}, "change_in_work_of_separation_eV_per_guest": {"r²SCAN": 1.92, "PBEsol": 1.83, "RPBE": 1.67}, "at_this_coverage": {"r²SCAN": {"J_m2": 0.43, "percent_of_the_clean_work": 13.2}}, "agreement": "The methods agree on the sign. In r²SCAN, PBEsol and RPBE it raises the work of this parting, which isn't the easiest. They span 0.25 eV, or 13% of the largest."}, "notes_on_the_results": {"doubts": ["In r²SCAN, PBEsol and RPBE, on the faces, the cell without the guest is magnetic, and the guest can change its moments."]}}, "structure": {"about": "The lowest form at the interface, relaxed in r²SCAN, in Å, from the guest outwards. The interface is normal to z.", "cell": [[9.035, 0.0, 0.0], [4.496, 7.837, 0.0], [-0.496, 0.055, 24.047]], "atoms": "Ti 0.00 0.00 0.00; Si 2.29 -1.26 -0.30; Si 2.25 1.37 -0.22; C -0.07 -0.29 2.62; Si 0.00 -2.64 -0.27; Si 1.50 0.59 2.13; Si -2.37 -1.24 -0.34; Si -2.34 1.39 -0.21; Si -1.63 0.62 2.13; Si 1.07 0.73 -2.44; Si -1.14 -0.54 -2.51; Si -0.05 2.81 -0.17; Si -0.04 -2.08 2.14; Mo 1.08 -1.86 -2.54; Mo -1.15 2.04 -2.49; Si -0.08 3.09 2.17; C 1.45 2.29 2.82; C -1.59 2.30 2.85; C 2.95 -0.37 2.72; C -3.07 -0.36 2.73; Si 2.89 -2.14 2.08; Si -1.17 -3.17 -2.55; Si -3.05 -2.11 2.06; Si 3.33 -0.55 -2.60; C 1.42 -2.94 2.83; C -1.55 -2.93 2.77; Si 1.10 3.36 -2.53; Si -3.42 0.76 -2.58; Mo 2.21 -3.83 -0.36; Mo -2.27 -3.84 -0.39; Mo 4.47 0.12 -0.50; Si -0.06 -0.32 4.63; Mo -3.41 -1.86 -2.61; Mo 3.34 2.06 -2.61; Si 2.91 3.17 2.05; Mo -0.04 0.12 -4.81; Si 4.45 0.50 1.99; Si -4.54 -2.49 -0.42; Si 4.46 2.68 -0.40; Si 1.44 2.27 4.67; Si -0.02 -2.49 -4.82; Si 2.20 -1.20 -4.84; Si -1.58 2.27 4.70; Si -2.30 -1.19 -4.83; Si 2.95 -0.35 4.61; Si 2.22 1.42 -4.82; C -0.07 1.40 5.31; Si -0.05 2.72 -4.80; Si -2.29 1.43 -4.82; Si -3.07 -0.35 4.63; C 1.44 -1.20 5.27; C -1.55 -1.21 5.27; C 4.46 2.28 2.66; Si 1.44 -2.95 4.69; Si -1.55 -2.95 4.66; C -4.58 -2.96 2.69; C 2.96 1.38 5.25; C -3.09 1.39 5.29; Mo 2.23 -3.81 -4.81; C -0.05 -3.84 5.29; Mo -2.29 -3.80 -4.84; Mo 4.48 0.11 -4.84; Si 4.46 2.27 4.59; Si -5.68 -3.17 -2.58; Si 5.61 3.37 -2.56; C -4.58 -1.22 5.25; Si -4.54 -2.49 -4.84; Si 4.45 2.72 -4.83; Si 6.01 3.19 2.08; Si -4.58 -2.96 4.62; C -3.07 -3.82 5.27; Si -1.15 -0.52 -7.09; Si 1.07 0.78 -7.09; Si -0.08 1.38 7.21; Mo 1.09 -1.83 -7.08; Si 1.45 -1.22 7.16; Si -1.56 -1.22 7.17; Mo -1.18 2.09 -7.06; Si -1.17 -3.14 -7.09; Si 2.95 1.38 7.14; Si 3.35 -0.52 -7.11; Si -3.45 0.77 -7.10; C 1.44 0.52 7.80; Si 1.10 3.41 -7.10; Si -3.08 1.38 7.20; C -1.58 0.49 7.86; C -0.04 -2.09 7.80; Mo -3.43 -1.83 -7.09; Mo 3.34 2.08 -7.08; Si -0.05 -3.85 7.18; C -0.07 3.13 7.85; Si -4.58 -1.23 7.14; C 2.95 -2.10 7.79; C -3.07 -2.10 7.76; Si -3.07 -3.84 7.16; C 2.93 3.12 7.76; C -6.08 -3.82 5.31; C 4.45 0.51 7.80; Mo -0.04 0.15 -9.32; Si -5.69 -3.14 -7.10; Si 5.60 3.40 -7.10; Si -2.30 1.45 -9.30; Si -0.05 2.76 -9.31; Si -2.31 -1.19 -9.36; Si -0.02 -2.45 -9.42; Si 2.20 -1.17 -9.42; Si 2.23 1.45 -9.40; Si 1.45 0.52 9.68; Si -0.02 -2.10 9.70; Si -1.58 0.50 9.80; Si -6.08 -3.85 7.21; Si -0.08 3.11 9.77; Mo 2.22 -3.77 -9.32; Mo -2.29 -3.77 -9.32; C 5.93 3.13 7.86; Si -3.08 -2.12 9.64; Si 2.98 -2.11 9.68; Mo 4.47 0.14 -9.35; C -0.02 -0.37 10.43; Si 2.93 3.11 9.63; Si 4.44 0.49 9.69; C 2.93 -0.38 10.25; C 1.48 2.25 10.36; C -1.59 2.23 10.36; Si 4.43 2.76 -9.36; Si -4.55 -2.45 -9.40; C -1.55 -2.98 10.19; C -3.12 -0.43 10.37; C 1.48 -2.95 10.43; C 4.38 2.22 10.36; Si -1.22 -0.50 -11.54; C -4.55 -2.95 10.36; Mo -1.17 2.13 -11.45; Si 1.03 0.80 -11.68; Mo 1.09 -1.79 -11.60; Si 5.94 3.10 9.80; Si 1.09 3.44 -11.52; Si -3.41 0.83 -11.56; Mo -3.42 -1.81 -11.63; Mo 3.33 2.14 -11.63; Si 3.36 -0.48 -11.91; Si -1.14 -3.08 -11.98; Si 5.56 3.39 -11.54; Si -5.72 -3.14 -11.68"}, "run_times": ["relaxations with the learned potential PET-MAD, which propose the guest's sites, 3 runs (81 to 144 atoms): 56 to 128 s each on 16 vCPUs (AMD EPYC, Intel Xeon).", "r²SCAN relaxation, 19 runs (81 to 144 atoms): 53 to 2,194 s each on 8 vCPUs (AMD EPYC, Intel Xeon).", "r²SCAN single point, with a search for lower electronic states, in the DFT code, 4 runs (81 atoms): 231 to 467 s each on 8 vCPUs (AMD EPYC).", "PBEsol stresses of the perfect crystal, for its lattice, in the DFT code (3 atoms): 20 s on 16 vCPUs (AMD EPYC).", "PBEsol single point, with a search for lower electronic states, in the DFT code, 4 runs (81 atoms): 135 to 191 s each on 8 vCPUs (AMD EPYC, Intel Xeon).", "RPBE stresses of the perfect crystal, for its lattice, in the DFT code (3 atoms): 19 s on 16 vCPUs (AMD EPYC).", "RPBE single point, with a search for lower electronic states, in the DFT code, 4 runs (81 atoms): 134 to 219 s each on 8 vCPUs (AMD EPYC).", "r²SCAN single point, with a search for lower electronic states, in the DFT code, 10 runs (144 atoms): 276 to 2,997 s each on 16 vCPUs (AMD EPYC, AMD EPYC 9755, Intel Xeon).", "PBEsol single point, with a search for lower electronic states, in the DFT code, 2 runs (144 atoms): 190 to 255 s each on 16 vCPUs (AMD EPYC, Intel Xeon).", "RPBE single point, with a search for lower electronic states, in the DFT code, 2 runs (144 atoms): 171 to 635 s each on 16 vCPUs (AMD EPYC, Intel Xeon).", "r²SCAN single point, with a search for lower electronic states, in the DFT code (144 atoms): 88 s on one H200.", "r²SCAN single point, with a search for lower electronic states, in the DFT code, 3 runs (144 to 432 atoms): 69 to 109 s each on one H100.", "PBEsol single point, with a search for lower electronic states, in the DFT code, 4 runs (144 to 432 atoms): 28 to 50 s each on one H100.", "PBEsol single point, with a search for lower electronic states, in the DFT code (144 atoms): 44 s on one H200.", "RPBE single point, with a search for lower electronic states, in the DFT code, 4 runs (144 to 432 atoms): 31 to 81 s each on one H100.", "RPBE single point, with a search for lower electronic states, in the DFT code (144 atoms): 50 s on one H200.", "rev-vdW-DF2 stresses of the perfect crystal, for its lattice, in the DFT code (3 atoms): 36 s on 16 vCPUs (Intel Xeon).", "rev-vdW-DF2 single point, with a search for lower electronic states, in the DFT code, 2 runs (81 atoms): 227 to 248 s each on 8 vCPUs (AMD EPYC, Intel Xeon).", "r²SCAN relaxation (432 atoms): 17 s on one H100.", "rev-vdW-DF2 single point, with a search for lower electronic states, in the DFT code, 2 runs (432 atoms): 33 to 35 s each on one H100."]}